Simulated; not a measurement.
{"formula": "KSrAs", "space_group": "Pnma", "property": "Bader charges", "method": {"name": "r²SCAN+rVV10, with Bader's analysis of the density", "program": "our DFT code", "known_error": "In our tests on over 100 crystals, our DFT code's and VASP's mean charges of an element differed by 0.01 e in the median, and by about 0.3 e at most, in perchlorates, where our DFT code's match a calculation with all the electrons."}, "notes": ["A Bader charge is not an oxidation state: in a salt it's usually smaller, and in an alloy it also counts how the atoms share the space.", "Our own script averages the atoms' charges, and gives any maximum of the density on a bond between two like atoms of a non-metal or metalloid to those atoms.", "The remaining notes are on the crystal's structure and ground state.", "The gap in r²SCAN+rVV10 is typically 20 to 30% too narrow, by our tests."], "values": {"mean_charges_e": {"K": 0.72, "Sr": 1.36, "As": -2.08}, "mean_basin_volumes_Å3": {"K": 23.9, "Sr": 22.7, "As": 53.5}}, "structure": {"cell": {"a": 8.516, "b": 5.184, "c": 9.069}, "sites": [["K", "4c", 0.0139, 0.25, 0.1745], ["Sr", "4c", 0.1538, 0.25, 0.5854], ["As", "4c", 0.2866, 0.25, 0.9031]], "relaxed_in": "r²SCAN+rVV10", "starting_structure": "a calculated one from the Open Quantum Materials Database"}, "ground_state": {"method": "r²SCAN+rVV10", "program": "our DFT code", "energy_above_hull_meV_per_atom": 0, "magnetic_order": "none"}, "notes_on_the_results": {"notes": ["The remaining notes are on the crystal's structure and ground state.", "Only estimates put some other structures of this formula higher, so one may still be lower. They rest partly on stored DFT results in our DFT code's r²SCAN and our DFT code's r²SCAN+rVV10, shifted by a fit to the scale of our DFT code's r²SCAN+rVV10, and partly on a structure that a learned potential relaxed, and DFT didn't."]}, "run_times": {"this_property": ["Our DFT code, r²SCAN+rVV10 single point with Bader charges (12 atoms, 90 k-points): 68 s on 4 vCPUs (Intel Xeon)."]}}